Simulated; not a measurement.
{"formula": "YTcO4Br", "space_group": "C2/m", "property": "refractive index and optical absorption", "method": {"name": "r²SCAN by independent particles, moved to HSE06's gap, without excitons, local fields, phonons or spin–orbit coupling", "program": "dft", "known_error": "We have no test on magnets, and in our tests on 54 other crystals with direct gaps over 1.2 eV, it missed the refractive index measured below the gap by 3% on average."}, "notes": ["The onsets share the error of HSE06's gap. In our one test on a magnet of a 4d or 5d metal HSE06's gap was about 2 eV wider than the measured one, and in 44 magnetic insulators of 3d metals it missed by 0.7 eV on average.", "The remaining notes are on the crystal's structure and ground state.", "r²SCAN can choose the wrong magnetic order, or give one to a crystal that really has none."], "caution": "Some of these results are doubtful; see the notes after them.", "values": {"refractive_index_at_long_wavelengths": 2.09, "electronic_permittivity": 4.39, "refractive_index_at_589_nm": 2.19, "refractive_index_at_589_nm_by_polarisation": {"along b": 2.04, "at 27° from c": 2.25, "at 41° from a": 2.29}, "birefringence_at_long_wavelengths": 0.21, "birefringence_at_589_nm": 0.247, "abbe_number": null, "onset_of_direct_absorption_at_1_per_μm_eV": 2.42, "onset_above_band_gap_eV": 0.88, "onset_of_direct_absorption_at_10_per_μm_eV": 3.52, "direct_absorption_at_589_nm_per_μm": 0.39, "efficiency_of_an_ideal_solar_cell_0.5_μm_thick_by_direct_absorption_percent": 14.6}, "structure": {"cell": {"a": 10.512, "b": 7.02, "c": 6.865, "beta": 104.37}, "sites": [["Y", "4i", 0.227, 0, 0.1055], ["Tc", "4i", 0.369, 0, 0.7197], ["O", "4i", 0.2894, 0, 0.4683], ["O", "4i", 0.4621, 0, 0.2111], ["O", "8j", 0.196, 0.3183, 0.1431], ["Br", "4i", 0.0123, 0, 0.7532]], "relaxed_in": "r²SCAN", "starting_structure": "a calculated one from the Alexandria database"}, "ground_state": {"method": "r²SCAN", "program": "dft", "energy_above_hull_meV_per_atom": 27, "magnetic_order": "antiferromagnetic", "kind_of_order_is_decided_in_this_method": false}, "notes_on_the_results": {"notes": ["Every transition is moved up by 0.99 eV, which makes the least direct gap 1.54 eV, as in HSE06. That is also its band gap.", "The transition across r²SCAN's least direct gap is forbidden or nearly so: its Kane energy 2|p|²/m is under 0.01 eV. No transition at that point up to 3.0 eV higher has a mean Kane energy of 1 eV.", "Direct absorption that is under 1 per μm, but can still matter in a thick piece, begins at the least direct gap of 1.54 eV.", "Some polarisation reaches 1 per μm at 1.61 eV, but from 2.17 to 2.40 eV none does, and only at 2.44 eV do they all. The first polarisation lies along b and the last along b, 0° apart. In between, the strongest absorption falls back to 0.20 per μm, at 2.03 eV.", "Up to 9 eV, the mean ε₂, smoothed by 0.1 eV, has peaks of 0.37 at 2.5 eV, 3.7 at 5.1 eV and 6.5 at 8.5 eV.", "Light of 589 nm lies above the direct gap, so the index there is the real part of a complex one, which we haven't tested and which can change fast with the wavelength. The mean index doesn't rise from 656 nm to 486, where it is 2.15 and 2.11, so it has no Abbe number.", "Sunlight (AM1.5G) offers 27.8 mA/cm² above the band gap of 1.54 eV, of which a film 500 nm thick on a mirror, with no reflection at its front, absorbs 13.0. With only the radiative loss of a perfect absorber with that gap, a film's efficiency would be 14.6%. That is as uncertain as the absorption near the edge.", "The shift exceeds the gap that it corrects, so the strength of the absorption near the edge is uncertain. Where that absorption is strong, the index is uncertain too, even at long wavelengths. In a magnet one shift for all transitions is crude, and those within an ion's own shell, which colour many such crystals, are missing.", "A weaker band lies below the main absorption, and the onset at 1 per μm may be either's.", "The remaining notes are on the crystal's structure and ground state.", "The magnetic order is undecided, since the lowest states are too close to rank with confidence.", "The gap depends on the order: in r²SCAN and on the same k-points, another state, with a net moment of 1.0 μB per formula unit, has a gap that is 0.17 eV narrower.", "Without a U, the gap in r²SCAN of a compound with moments on an open d shell can be several times too narrow."]}, "run_times": {"this_property": ["HSE06 single point with band energies (28 atoms, 18 k-points, bands at 4 k-points, spin-polarised): 62 s on 16 vCPUs (Intel Xeon).", "r²SCAN single point with independent-particle optics (28 atoms, 98 k-points, 252 bands, k·p interpolation between the k-points, spin-polarised): 4.5 min on 16 vCPUs (Intel Xeon).", "r²SCAN single point with independent-particle optics (28 atoms, 98 k-points, 1 k-point for the optics, 78 empty bands, spin-polarised): 51 s on 16 vCPUs (Intel Xeon).", "Together these used 1.7 vCPU-hours."]}}